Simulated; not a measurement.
{"formula": "Na2PtO2", "space_group": "Immm", "property": "Seebeck coefficient against doping and temperature", "of": {"carriers": "electrons"}, "method": {"name": "Boltzmann equation at a constant relaxation time, on HSE06's bands with spin–orbit coupling, as our own script fitted them to its levels and r²SCAN's", "program": "The DFT code and BoltzTraP2 26.3.1", "known_error": "In our only tests with gaps over 1 eV in r²SCAN, on three oxides and TiCoSb, whose gaps reach 2.2 eV, it fell short of all 14 measured coefficients, typically by a third."}, "notes": ["BoltzTraP2 interpolated the bands from 607 k-points that symmetry leaves distinct, and misses further points near the edges by about 1 meV.", "Each mass is that of one parabolic band with as many electrons and the same conductivity or Seebeck coefficient.", "While one sign of carrier conducts, the coefficient depends on how the relaxation time changes with energy, and not on its length. The second set of values has scattering in proportion to the density of states, which in doped crystals missed measurements by more, nearly always falling short, and sometimes had the wrong sign.", "The highest power factor is sought among the dopings of 10¹⁷ to 10²¹ per cm³ that give the coefficient the carriers' own sign, and leave the Fermi level within 0.5 eV of the gap.", "Doping only moves the Fermi level in the static crystal's bands, which is crude at 10²¹ per cm³. Phonon drag and polarons are left out, and whether the crystal can be so doped or so heated isn't calculated.", "The remaining notes are on the crystal's structure and ground state.", "In our tests on compounds of Rh, Ir, Pd, Pt or Au with oxygen or a halogen, the gap in r²SCAN was typically 30 to 50% narrower than HSE06's, which may itself be too wide."], "caution": "Some of these results are doubtful; see the notes after them.", "structure": {"cell": {"a": 3.138, "b": 4.571, "c": 9.428}, "sites": [["Na", "4i", 0, 0, 0.3237], ["Pt", "2a", 0, 0, 0], ["O", "4j", 0.5, 0, 0.1401]], "relaxed_in": "r²SCAN", "starting_structure": "a measured one from the Crystallography Open Database"}, "values": {"net_doping_per_cm3": [1e+18, 1e+19, 1e+20, 1e+21], "seebeck_coefficient_microvolt_per_K": {"300 K": [-613, -416, -224, -62], "600 K": [-691, -492, -296, -110], "900 K": [-733, -535, -337, -147]}, "seebeck_coefficient_with_scattering_by_density_of_states_microvolt_per_K": {"300 K": [-561, -365, -185, -59], "600 K": [-665, -467, -274, -103], "900 K": [-711, -513, -316, -127]}, "seebeck_coefficient_by_axis_microvolt_per_K": {"a": {"300 K": [-612, -414, -222, -65], "600 K": [-695, -497, -301, -122], "900 K": [-749, -551, -354, -171]}, "b": {"300 K": [-616, -419, -227, -62], "600 K": [-692, -493, -296, -108], "900 K": [-730, -532, -334, -140]}, "c": {"300 K": [-573, -375, -184, -52], "600 K": [-661, -463, -269, -116], "900 K": [-742, -544, -351, -198]}}, "conductivity_over_relaxation_time_1e18_per_ohm_m_s": {"300 K": [0.03, 0.3, 3.0, 28], "600 K": [0.029, 0.29, 2.9, 28], "900 K": [0.029, 0.29, 2.9, 28]}, "conductivity_over_relaxation_time_by_axis_1e18_per_ohm_m_s": {"a": {"300 K": [0.012, 0.12, 1.1, 11], "600 K": [0.011, 0.11, 1.1, 11], "900 K": [0.011, 0.11, 1.1, 12]}, "b": {"300 K": [0.074, 0.74, 7.4, 72], "600 K": [0.073, 0.73, 7.3, 71], "900 K": [0.071, 0.71, 7.1, 69]}, "c": {"300 K": [0.0052, 0.051, 0.46, 2.7], "600 K": [0.0037, 0.037, 0.35, 2.8], "900 K": [0.0034, 0.034, 0.33, 3.2]}}, "fermi_level_above_the_conduction_band_bottom_eV": {"300 K": [-0.12, -0.06, 0.01, 0.14], "600 K": [-0.29, -0.17, -0.05, 0.13], "900 K": [-0.48, -0.3, -0.12, 0.12]}, "conductivity_mass_in_electron_masses": {"300 K": [0.93, 0.93, 0.94, 0.99], "600 K": [0.96, 0.96, 0.97, 1.0], "900 K": [0.99, 0.99, 0.99, 1.0]}, "seebeck_mass_in_electron_masses": {"300 K": [2.5, 2.5, 2.5, 2.1], "600 K": [2.3, 2.3, 2.3, 2.0], "900 K": [2.1, 2.1, 2.1, 2.0]}, "highest_power_factor_over_relaxation_time_1e10_W_per_m_K2_s": {"300 K": 18, "600 K": 38, "900 K": 60}, "doping_at_that_power_factor_per_cm3": {"300 K": 3e+20, "600 K": 5e+20, "900 K": 9e+20}, "seebeck_coefficient_at_that_power_factor_microvolt_per_K": {"300 K": -153, "600 K": -162, "900 K": -159}, "gap_of_these_bands_eV": 2.98}, "ground_state": {"method": "r²SCAN", "program": "dft", "energy_above_hull_meV_per_atom": 0, "magnetic_order": "none"}, "notes_on_the_results": {"notes": ["The bands are r²SCAN's, corrected by a fit to HSE06's own levels at 69 k-points. Near the edges the fit misses a point that is left out of it by about 5 meV, on average.", "The bands have a gap of 2.98 eV, against a gap of 1.99 eV in r²SCAN with spin–orbit coupling.", "Within 0.3 eV of their bottom, the conduction bands have minima at a point near k = (0, 0.47, 0) (2 valleys). Here k is in the reciprocal axes of the conventional cell. Valleys with a barrier of under 15 meV between them count as one.", "The values without an axis are for grains of all orientations side by side. It can conduct under 5% as well along c as it does at best, so the coefficient there is of little use."]}, "run_times": {"this_property": ["r²SCAN+SOC single point with band energies, 5 runs (5 atoms, 128 k-points): from 8 s (bands at 98 k-points) to 14 s (bands at 149 k-points) on 16 vCPUs (Intel Xeon), summing to 56 s.", "r²SCAN+SOC single point with band energies, 2 runs (5 atoms, 128 k-points): 10 s (bands at 21 k-points) and 21 s (bands at 73 k-points) on 4 vCPUs (Intel Xeon).", "Gaussian-process model of a hybrid's correction to the bands, 3 runs: 2 s each on 4 vCPUs (AMD EPYC), summing to 6 s.", "HSE06+SOC single point with band energies, 2 runs (5 atoms, 72 k-points, light settings): 19 s (bands at 20 k-points) and 33 s (bands at 28 k-points) on 16 vCPUs (Intel Xeon).", "BoltzTraP2, band interpolation and Boltzmann transport (5 atoms, 5 bands, 607 irreducible k-points): 10 s on 4 vCPUs (AMD EPYC).", "BoltzTraP2, band interpolation and search for valleys (5 atoms, 5 bands, 607 irreducible k-points): 8 s on 4 vCPUs (AMD EPYC).", "Together these used 32 vCPU-minutes."]}}